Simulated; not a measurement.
{"formula": "BaRhGa6", "space_group": "P4/mmm", "property": "relaxed structure and formation energy", "method": {"name": "r²SCAN", "program": "dft", "known_error": "On alloys and other crystals with few anions or none in our tests, it missed measured formation enthalpies by 0.05 eV per atom and volumes by 1.5% on average. Its competing phases and elements may have used any of our builds. Put on one zero, their energies agreed within 0.13 meV per atom in nine of ten, but about one magnetic run in fifty ended in another state."}, "notes": ["A learned potential took the relaxation's first steps, and DFT finished it. No distortion of lower symmetry was looked for, except any that an order of spins or orbitals brings, so the crystal may be unstable against one.", "The hull is built from a list of measured and predicted phases of these elements, in the same method. Most of those were relaxed by a learned potential and then loosely by DFT, which in a few left the potential's cell as it was.", "In our tests the cohesive energies of 22 transition metals missed by 0.4 eV per atom on average, and a compound carries its elements' errors in proportion.", "The states at the Fermi level are averaged over about 0.1 eV.", "A label such as Ga1 counts that element's sites, in the structure's order.", "The formation energy is relative to bcc Ba, fcc Rh and α-Ga.", "Our list of phases has no other structure of this formula, so none was compared."], "structure": {"cell": {"a": 4.397, "c": 8.224}, "sites": [["Ba", "1a", 0, 0, 0], ["Rh", "1b", 0, 0, 0.5], ["Ga", "2h", 0.5, 0.5, 0.1565], ["Ga", "4i", 0, 0.5, 0.3383]], "relaxed_in": "r²SCAN", "before_relaxation": {"source": "a calculated one from the Alexandria database", "space_group": "P4/mmm", "cell": {"a": 4.449, "c": 8.287}, "sites": [["Ba", "1a", 0, 0, 0], ["Rh", "1b", 0, 0, 0.5], ["Ga", "2h", 0.5, 0.5, 0.1547], ["Ga", "4i", 0, 0.5, 0.3368]]}}, "values": {"formation_energy_eV_per_atom": -0.502, "energy_above_hull_meV_per_atom": 33, "cohesive_energy_eV_per_atom": 3.57, "band_gap_eV": 0.0, "states_at_fermi_level_per_eV_per_atom": 0.37, "unenhanced_sommerfeld_coefficient_mJ_per_K2_per_mol_of_atoms": 0.87, "density_g_per_cm3": 6.88, "volume_Å3_per_atom": 19.87, "magnetic_order": "none", "dimensions_of_bonding": 3, "is_polar": false, "nearest_neighbours_Å": {"Ga–Ga": 2.57, "Rh–Ga": 2.57, "Ba–Ga": 3.36}, "neighbours": {"Ba": "16 Ga (8 at 3.36 and 8 at 3.55 Å)", "Rh": "8 Ga at 2.57 Å [cube]", "Ga1": "5 Ga (1 at 2.57 and 4 at 2.66 Å) and 4 Ba at 3.36 Å", "Ga2": "2 Rh at 2.57 Å, 7 Ga (3 at 2.66 and 4 at 3.11 Å) and 2 Ba at 3.55 Å"}, "lowest_mixture_of_other_formulas": [{"formula": "BaGa4", "space_group": "I4/mmm", "share_of_atoms": 0.625, "formation_energy_eV_per_atom": -0.509, "structure_is_from": "the Materials Project"}, {"formula": "RhGa2", "space_group": "Pnma", "share_of_atoms": 0.375, "formation_energy_eV_per_atom": -0.578, "structure_is_from": "OQMD"}], "energy_above_that_mixture_meV_per_atom": 33}, "notes_on_the_results": {"notes": ["No moments survive from a start with parallel spins."]}, "run_times": {"relaxation_and_ground_state": ["The learned potential PET-MAD, first guess at the structure, which DFT may not use (8 atoms): 10 s on 4 vCPUs (AMD EPYC).", "r²SCAN single point, 4 runs (8 atoms): from 8 s (192 k-points, light settings) to 15 s (512 k-points) on 4 vCPUs (AMD EPYC), summing to 45 s.", "r²SCAN relaxation (8 atoms, 216 k-points, 5 steps): 17 s on 4 vCPUs (AMD EPYC).", "r²SCAN single point with band energies (8 atoms, 294 k-points, bands at 148 k-points): 21 s on 4 vCPUs (AMD EPYC).", "Together these used 6.2 vCPU-minutes."]}}